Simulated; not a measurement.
{"formula": "Ca3Mg4", "space_group": "I4/mmm", "property": "orbital make-up of the electronic states", "method": {"name": "r²SCAN, with Löwdin's projections of the states", "program": "our DFT code", "known_error": "In our tests on 61 crystals, our DFT code and VASP agreed within 0.05 eV on a centre and 1 point on a share nine times in ten, but another choice of orbitals often changes a share by 10 to 60% of itself, and typically moves a centre by 0.1 eV, or by 0.3 for an early metal's d and 0.7 for a metal's p."}, "notes": ["Our DFT code projects the states on free atoms' orbitals, made orthogonal by Löwdin's method, and our own script averages over energy, so counts and shares are approximate.", "Densities of states are of both spins, and are converged to about 5%, except beside narrow peaks and in dips. Those at the Fermi level are averaged over about 0.1 eV, so beside a steep edge they take in its tail.", "The empty d shell of Ca is projected on for the shares, and not for the counts.", "The d shell of Ca is wide enough to take in part of the neighbours' states, so its weight at the Fermi level can be too high."], "caution": "Some of these results are doubtful; see the notes after them.", "structure": {"cell": {"a": 3.721, "c": 30.558}, "sites": [["Ca", "2a", 0, 0, 0], ["Ca", "4e", 0, 0, 0.2992], ["Mg", "4e", 0, 0, 0.1269], ["Mg", "4e", 0, 0, 0.4264]], "relaxed_in": "r²SCAN", "starting_structure": "a calculated one from the Alexandria database"}, "values": {"states_at_the_fermi_level_per_eV_per_atom": 0.53, "mean_states_per_eV_per_atom_in_ranges_from_the_fermi_level": {"−1.5 to 0 eV": 0.58, "−0.3 to 0 eV": 0.59, "0 to 0.3 eV": 0.54, "0 to 1.5 eV": 0.76}, "shares_at_the_fermi_level_percent": {"Ca 3d": 49, "the rest": 51}, "states_at_the_fermi_level_per_eV_per_atom_of_its_element": {"Ca 3d": 0.61}}, "ground_state": {"method": "r²SCAN", "program": "our DFT code", "energy_above_hull_meV_per_atom": 67, "magnetic_order": "none"}, "notes_on_the_results": {"notes": ["This analysis names no shell of its elements.", "Within 1.5 eV of the Fermi level the density of states, per eV and atom and averaged over about 0.1 eV, is highest (1.15) at the upper end of that range. Within 1.5 eV of the Fermi level it is lowest (0.46) at the lower end of that range.", "The rest of the states lies in shells that aren't named, such as most elements' outer s, or in no orbital, as between the atoms. At the Fermi level it is so large that the named shells are a poor description. Most metals' empty p shells aren't projected on, so their neighbours' counts and shares take in part of that weight."]}, "run_times": {"this_property": ["Our DFT code, r²SCAN single point with density of states (7 atoms, 10×10×10 k-mesh, 18×18×18 k-mesh for the density of states): 31 s on 16 vCPUs (AMD EPYC)."]}}